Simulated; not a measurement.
{"formula": "Ba2GdInSe5", "space_group": "Cmc2_1", "property": "relaxed structure and ground state", "method": {"name": "vdW-DF-cx", "program": "VASP 6.6.1", "in_general": "The crystal is relaxed with density functional theory in VASP, a plane-wave PAW code, using vdW-DF-cx, a nonlocal van der Waals functional, with spin. DFT starts from a learned potential's guess (PET-MAD or PET-OMat) where that lies near the starting structure, and from the starting structure too where the guess goes far. A few collinear magnetic orders are tried wherever a moment survives, and the relaxation keeps the starting symmetry unless such an order lowers it. All this is at 0 K, for perfectly ordered crystals, without zero-point energy, spin–orbit coupling or a Hubbard U. VASP gives the energies, forces and stresses, and our own optimiser moves the atoms and the cell, with the stress corrected for the finite cutoff."}, "caution": "Some of these results are doubtful; see the notes after them.", "structure": {"cell": {"a": 4.277, "b": 18.652, "c": 13.187}, "sites": [["Ba", "4a", 0, 0.1173, 0], ["Ba", "4a", 0, 0.1321, 0.369], ["Gd", "4a", 0, 0.2104, 0.6672], ["In", "4a", 0, 0.4506, 0.2444], ["Se", "4a", 0, 0.0488, 0.6281], ["Se", "4a", 0, 0.2916, 0.0245], ["Se", "4a", 0, 0.3133, 0.3179], ["Se", "4a", 0, 0.3592, 0.6823], ["Se", "4a", 0, 0.4941, 0.9206]], "relaxed_in": "vdW-DF-cx", "starting_structure": "a measured one from the Crystallography Open Database", "before_relaxation": {"space_group": "Cmc2_1", "cell": {"a": 4.269, "b": 18.79, "c": 13.269}, "sites": [["Ba", "4a", 0, 0.1166, 0], ["Ba", "4a", 0, 0.1319, 0.3678], ["Gd", "4a", 0, 0.2109, 0.664], ["In", "4a", 0, 0.4485, 0.2447], ["Se", "4a", 0, 0.0491, 0.6321], ["Se", "4a", 0, 0.2909, 0.0217], ["Se", "4a", 0, 0.3138, 0.314], ["Se", "4a", 0, 0.3581, 0.6814], ["Se", "4a", 0, 0.495, 0.9157]]}}, "values": {"volume_Å3_per_atom": 29.22, "density_g_per_cm3": 5.95, "formation_energy_eV_per_atom": -1.688, "band_gap_eV": 1.0, "least_direct_gap_eV": 1.0, "magnetic_order": "antiferromagnetic", "net_spin_moment_μB_per_formula_unit": 0.0, "largest_atomic_spin_moment_μB": 6.89}, "measured": ["Measured at 153 K: a = 4.269 Å, b = 18.790 Å and c = 13.269 Å (Yin et al., Inorganic Chemistry, 2012; COD 4329521). The relaxed volume is 1.2% smaller. In the measured cell, the relaxed fractional coordinates put every atom within 0.08 Å of its measured place."], "notes_on_the_results": {"notes": ["Relaxed Ba₂GdInSe₅: space group Cmc2_1, 18 atoms in the primitive cell, 29.22 Å³ per atom, 5.95 g/cm³", "Neighbours: Ba1 and Ba2 have 8 Se at 3.25 to 3.75 Å. Gd has 6 Se at 2.78 to 3.06 Å [GdSe₆ octahedron, angles 83 to 97°]. In has 4 Se (1 at 2.54, 2 at 2.63 and 1 at 2.74 Å) [InSe₄, with angles of 93, 102, 109 and 122°]. Se1 has 2 In at 2.63 Å (109° apart), 1 Gd at 3.06 Å and 2 Ba at 3.53 and 3.75 Å. Se2 has 2 Gd at 2.85 Å (97° apart) and 3 Ba (1 at 3.27 and 2 at 3.29 Å). Se3 has 1 In at 2.74 Å, 2 Gd at 2.95 Å and 3 Ba (1 at 3.45 and 2 at 3.47 Å). Se4 has 1 Gd at 2.78 Å and 4 Ba (2 at 3.25 and 2 at 3.26 Å). Se5 has 1 In at 2.54 Å and 4 Ba (2 at 3.25 and 2 at 3.31 Å). The shortest Gd–In distance is 3.82 Å.", "Formation energy: −1.688 eV per atom, from bcc Ba (space group Im-3m), hcp Gd (space group P6_3/mmc, antiferromagnetic in vdW-DF-cx, unlike the real metal), tetragonal In (space group I4/mmm) and trigonal Se (space group P3_121).", "Magnetism: undecided, since the lowest states are too close to rank with confidence. One has a net moment of 7.0 μB per formula unit, and the results here are for another, which is antiferromagnetic, with no net moment. Spins are parallel out to 4.28 Å, and opposed in all of the Gd–Gd pairs at 7.09 Å and in none at 8.55 Å. The spins form alternating (001) layers, 6.6 Å apart. The moments within atomic spheres, whose radii are about 0.4 of each atom's shortest bond and so grow with it, are Gd ±6.89 μB.", "No state is clearly lower than this one, of those found from seven collinear starts. On the structure relaxed from parallel spins, rougher runs with fewer k-points give the states these energies in meV per Gd, by the share of Gd–Gd pairs that are opposed: all at 4.28 Å, half at 7.09 Å and half at 9.57 Å, −2.4; none at 4.28 Å, half at 7.09 Å and all at 9.57 Å, −0.3; none at 4.28 Å, all at 7.09 Å and all at 9.57 Å, −0.3; this order (none at 4.28 Å, all at 7.09 Å and none at 9.57 Å), −0.2; parallel, 0. With the full k-points, and relaxed only where that promised a gain, this state lies 0.2 meV per Gd below parallel spins. Relaxing this order promised next to no gain, so its structure is the one to which the parallel start relaxed. The gap depends on the order: in vdW-DF-cx and on the same k-points, the other state, with a net moment of 7.0 μB per formula unit, has a gap that is 0.07 eV narrower. The list leaves out further states, from −0.2 up.", "Band gap (vdW-DF-cx): 1.00 eV, direct, at Γ."]}, "run_times": {"this_calculation": ["VASP, vdW-DF-cx single point, 14 runs (spin-polarised): from 95 s (18 atoms, 10 k-points, light settings) to 26 min (36 atoms, 40 k-points) on 32 vCPUs, summing to 1.9 h.", "The learned potential PET-OMat, finite-difference Hessian to precondition DFT's relaxation, 2 runs (18 atoms): 11 to 12 s each on 4 vCPUs (AMD EPYC).", "VASP, vdW-DF-cx relaxation, 2 runs (18 atoms, spin-polarised): 7.7 min (10 k-points, 4 steps) and 29 min (20 k-points, 3 steps) on 32 vCPUs (AMD EPYC).", "VASP, vdW-DF-cx single point with band energies (18 atoms, 80 k-points, bands at 93 k-points, spin-polarised): 21 min on 32 vCPUs (AMD EPYC).", "Together these used 91 vCPU-hours."]}}